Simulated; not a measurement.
{"formula": "Zr6FeAg2", "space_group": "P-62m", "property": "a calculation that gave no result", "of": {"calculation": "a calculation of field gradients", "settings": {"element": "Zr", "spin_orbit": false}}, "method": {"name": "a calculation of field gradients, for the crystal as relaxed in r²SCAN", "program": "dft"}, "notes": ["The remaining notes are on the crystal's structure and ground state.", "r²SCAN puts the magnetic metals Cr, Fe and Co too low in energy beside many of their compounds, so one that has been made can seem unstable, most of all where that element is among its competing phases.", "r²SCAN can give a metal moments that are too large, or that the real one lacks, and can choose the wrong order."], "caution": "The crystal's structure or ground state is in some doubt; see the notes after the results.", "structure": {"cell": {"a": 8.084, "c": 3.244}, "sites": [["Zr", "3f", 0.39, 0, 0], ["Zr", "3g", 0.7579, 0, 0.5], ["Fe", "1a", 0, 0, 0], ["Ag", "2d", "1/3", "2/3", 0.5]], "relaxed_in": "r²SCAN", "starting_structure": "a calculated one from the Alexandria database"}, "ground_state": {"method": "r²SCAN", "program": "dft", "energy_above_hull_meV_per_atom": 101, "magnetic_order": "antiferromagnetic", "kind_of_order_is_decided_in_this_method": false}, "notes_on_the_results": {"notes": ["The electrons settled in another state when they were calculated again.", "The remaining notes are on the crystal's structure and ground state.", "The magnetic order is undecided, since the lowest states are too close to rank with confidence.", "In its magnetic order, a distortion shifts atoms by up to 0.01 Å, which is averaged out in the structure that is given."]}, "run_times": {"this_calculation": ["r²SCAN single point with electric field gradients, 3 runs (18 atoms, 480 k-points, spin-polarised): 5.1 to 6.3 min each on 16 vCPUs (AMD EPYC), summing to 16 min."]}}